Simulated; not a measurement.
{"formula": "Pd3AgBi", "space_group": "P2_1/m", "property": "plasma frequency and Fermi velocity", "method": {"name": "r²SCAN", "program": "The DFT code and BoltzTraP2 26.3.1", "known_error": "In our tests on 28 metals, its plasma frequencies missed the measured ones by 13% in the median and were mostly too high, most of all in the magnets Fe and FeSn, at 1.7 and 2.6 times the measured."}, "notes": ["BoltzTraP2 interpolated the bands from 885 irreducible k-points. The sums over the Fermi surface are at 300 K, without spin–orbit coupling. The plasma frequency is Drude's, unscreened. All electrons are taken to have one mean free path λ, which isn't calculated. Correlations that make electrons heavier are left out."], "structure": {"cell": {"a": 5.114, "b": 4.671, "c": 7.645, "beta": 108.5}, "sites": [["Pd", "2e", 0.0346, 0.25, 0.3974], ["Pd", "2e", 0.4283, 0.25, 0.2004], ["Pd", "2e", 0.8364, 0.25, 0.9951], ["Ag", "2e", 0.6321, 0.25, 0.5873], ["Bi", "2e", 0.2312, 0.25, 0.8016]], "relaxed_in": "r²SCAN", "starting_structure": "a calculated one from the Alexandria database"}, "values": {"plasma_frequency_eV": 4.65, "rms_fermi_velocity_1e5_m_per_s": 5.82, "resistivity_times_mean_free_path_1e-16_ohm_m2": 13.8, "lowest_plasma_frequency_eV": 4.09, "highest_plasma_frequency_eV": 5.23, "resistivity_times_mean_free_path_along_best_axis_1e-16_ohm_m2": 11.5, "resistivity_times_mean_free_path_along_worst_axis_1e-16_ohm_m2": 17.0}, "ground_state": {"method": "r²SCAN", "program": "dft", "energy_above_hull_meV_per_atom": 24, "magnetic_order": "none"}, "notes_on_the_results": {"notes": ["The plasma frequency is 5.23 eV along b, 4.56 at 4° from the normal to the bc plane and 4.09 at 4° from c, with a root mean square of 4.65. On their own k-mesh, these sums have 0.42 states per eV and atom at the Fermi level.", "The resistivity times λ is 11.5 × 10⁻¹⁶ Ω m² along b, 14.0 at 4° from the normal to the bc plane and 17.0 at 4° from c, with a harmonic mean of 13.8."]}, "run_times": {"this_property": ["r²SCAN single point with band energies, 5 runs (10 atoms, 280 k-points): from 15 s (bands at 123 k-points) to 31 s (bands at 885 k-points) on 16 vCPUs (AMD EPYC), summing to 2.0 min.", "BoltzTraP2, band interpolation and Boltzmann transport, 3 runs (10 atoms, 6 bands): from 6 s (123 irreducible k-points) to 8 s (885 irreducible k-points) on 4 vCPUs (AMD EPYC), summing to 20 s.", "Together these used 34 vCPU-minutes."]}}